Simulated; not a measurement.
{"formula": "As2SeS2", "space_group": "P2_1/c", "property": "point defect", "of": {"defect": "interstitial H"}, "method": {"name": "DD-RSH-CAM supercell at one k-point, with the atoms held where r²SCAN+rVV10 left them after a search in PBEsol, and corrected for its size", "program": "VASP 6.6.1, with our DFT code for the band gap and the permittivities, and pydefect 0.10.1 for the correction", "known_error": "Hydrogen's levels were 0.13 eV from measured ones on average in eight semiconductors."}, "notes": ["Charges from +1 to −1 were calculated, in a supercell of 60 atoms whose images lie 9.5 Å apart. There, at one mean-value k-point, away from Γ, VASP relaxed 13 defect structures with PBEsol, and then, with r²SCAN+rVV10, the best at each charge that the defect held. A relaxation stops, often at its first step in the second functional, once it is predicted to gain under 4 meV more in the first or 8 meV in the second, and that gain is counted. One that runs out of steps may have up to 50 meV left. The size correction (after Kumagai and Oba) uses a static permittivity of 7.8 to 15.4 by axis.", "Only its likeliest places were calculated, so a lower one may have been missed. Only the nearest neighbours are listed, so longer bonds may be left out.", "The remaining notes are on the crystal's structure and ground state.", "The gap in r²SCAN+rVV10 is typically 20 to 30% too narrow, by our tests."], "caution": "The crystal's structure or ground state is in some doubt; see the notes after the results.", "structure": {"cell": {"a": 4.483, "b": 9.459, "c": 11.922, "beta": 107.48}, "sites": [["As", "4e", 0.053, 0.1288, 0.2786], ["As", "4e", 0.288, 0.673, 0.9832], ["Se", "4e", 0.1803, 0.0825, 0.6633], ["S", "4e", 0.0603, 0.7044, 0.5987], ["S", "4e", 0.3688, 0.6313, 0.3831]], "relaxed_in": "r²SCAN+rVV10", "starting_structure": "a calculated one from the Materials Project"}, "values": {"host_band_gap_eV": 1.96, "stable_charges": [1, -1], "transition_levels": [{"charges": "+1/-1", "above_valence_band_eV": 1.49, "below_conduction_band_eV": 0.46}]}, "ground_state": {"method": "r²SCAN+rVV10", "program": "our DFT code", "energy_above_hull_meV_per_atom": 20, "magnetic_order": "none"}, "notes_on_the_results": {"notes": ["VASP then ran DD-RSH-CAM on three of the defect's structures and on the perfect cell, with the atoms held. Those are the states that were stable in r²SCAN or might become so, and the hybrid hasn't tested any other charge. The valence-band top is the perfect cell's highest level, moved by r²SCAN's step from its k-point to the true top, and the gap of 2.0 eV is DD-RSH-CAM's by our DFT code. DD-RSH-CAM's share of exact exchange falls from 100% at short range to 12% at long range, which is the inverse of the crystal's electronic permittivity, and is half way between at 0.4 Å.", "As the Fermi level rises through the gap, the defect's charge goes from +1 to −1. (+1/−1) lies 1.49 eV above the valence-band top and 0.46 eV below the conduction-band bottom. It takes more than one electron at once (negative U), and there the charge 0 lies 0.40 eV higher by a hydrogen-like estimate.", "Counting from the valence-band top, the study from r²SCAN+rVV10's energies, in HSE06's gap of 1.8 eV, has (+1/−1) at 1.34 eV. That puts (+1/−1) 0.45 eV below HSE06's conduction-band bottom.", "At a charge of +1, it has 1 S at 1.39 Å. At a charge of −1, it has 1 As at 1.55 Å.", "The remaining notes are on the crystal's structure and ground state.", "The crystal's relaxation moved far from the starting structure.", "The crystal lies 20 meV per atom above another structure of this formula, one from our own calculations in space group P2_1/c too but with its atoms arranged differently."]}, "run_times": {"this_property": ["Our DFT code, r²SCAN DFPT permittivity and Born charges with their ground state (20 atoms, 48 k-points, further k-points of its own for the field's response): 2.2 min on 16 vCPUs (AMD EPYC).", "Our DFT code, RPA@r²SCAN dielectric matrix at one q-point with its ground state (20 atoms, 2 k-points, 2,011 empty bands, 150 eV screening cutoff): 1.9 min on 16 vCPUs (AMD EPYC).", "Our DFT code, DD-RSH-CAM single point (20 atoms, 45 k-points): 5.2 min on 32 vCPUs (AMD EPYC).", "Our DFT code, DD-RSH-CAM's screened stand-in single point with band energies (20 atoms, 45 k-points, bands at 2 k-points): 4.5 min on 32 vCPUs (AMD EPYC).", "Our DFT code, r²SCAN single point (20 atoms, 20 k-points): 13 s on 4 vCPUs (AMD EPYC).", "Our DFT code, r²SCAN single point (20 atoms, 84 k-points): 14 s on 16 vCPUs (AMD EPYC).", "Our DFT code, r²SCAN single point with band energies, 2 runs (20 atoms, 20 k-points): 9 s (bands at 19 k-points) and 15 s (bands at 63 k-points) on 16 vCPUs (AMD EPYC).", "Our DFT code, HSE06 single point with band energies (20 atoms, 45 k-points, bands at 2 k-points): 3.9 min on 32 vCPUs (AMD EPYC).", "Our DFT code, r²SCAN single point with band energies (20 atoms, 48 k-points, bands at 4 k-points): 9 s on 16 vCPUs (AMD EPYC).", "Our DFT code, r²SCAN DFPT Γ-point phonons, permittivity and Born charges with their ground state (20 atoms, 48 k-points, further k-points of its own for the field's response): 2.5 min on 16 vCPUs (AMD EPYC).", "pydefect, finite-size charge corrections, 15 runs: 2 to 3 s each on 4 vCPUs, summing to 42 s.", "Its runs, timed or not, include those on the perfect crystal, and the semilocal search for the defect's structures."]}}